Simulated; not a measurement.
{"formula": "K2PtBr4", "space_group": "P4/mmm", "property": "refractive index and optical absorption", "method": {"name": "r²SCAN+rVV10 by independent particles, moved to HSE06's gap, without excitons, local fields, phonons or spin–orbit coupling", "program": "dft", "known_error": "In our tests on 54 crystals with direct gaps over 1.2 eV, it missed the refractive index measured below the gap by 3% on average, while Abbe numbers were about a quarter too high, and absorption near the edge was often only half the measured."}, "notes": ["If p, d or f levels of Pt form a band edge, spin–orbit coupling mixes them, which can brighten a weak or forbidden transition, though not one that parity forbids, and can shrink the spread between polarisations.", "The onsets share the error of HSE06's gap. In our tests on nine compounds of Pd, Pt or Ir without moments, none an oxide, fluoride or chloride, HSE06 missed the measured gap by 0.3 eV on average, either way.", "The remaining notes are on the crystal's structure and ground state.", "In our tests on compounds of Rh, Ir, Pd, Pt or Au with oxygen or a halogen, the gap in r²SCAN+rVV10 was typically 30 to 50% narrower than HSE06's, which may itself be too wide.", "With spin–orbit coupling a gap in r²SCAN+rVV10 is usually too narrow, so it needn't be nearer the real one than the gap without."], "caution": "Some of these results are doubtful; see the notes after them.", "structure": {"cell": {"a": 7.329, "c": 4.235}, "sites": [["K", "2e", 0, 0.5, 0.5], ["Pt", "1a", 0, 0, 0], ["Br", "4j", 0.2364, 0.2364, 0]], "relaxed_in": "r²SCAN+rVV10", "starting_structure": "a calculated one from the Materials Project"}, "values": {"refractive_index_at_long_wavelengths": 1.83, "electronic_permittivity": 3.33, "refractive_index_at_589_nm": 1.87, "refractive_index_at_589_nm_by_polarisation": {"across c": 1.95, "along c": 1.71}, "birefringence_at_long_wavelengths": 0.216, "birefringence_at_589_nm": 0.246, "abbe_number": 24, "onset_of_direct_absorption_at_1_per_μm_eV": 4.45, "onset_above_band_gap_eV": 1.7, "onset_of_direct_absorption_at_10_per_μm_eV": 4.67, "direct_absorption_at_589_nm_per_μm": 0, "efficiency_of_an_ideal_solar_cell_0.5_μm_thick_by_direct_absorption_percent": 0.4}, "ground_state": {"method": "r²SCAN+rVV10", "program": "dft", "energy_above_hull_meV_per_atom": 36, "magnetic_order": "none"}, "notes_on_the_results": {"notes": ["Every transition is moved up by 1.11 eV, which makes the least direct gap 2.79 eV, as in HSE06. The band gap in HSE06 is 2.75 eV, and without phonons nothing is absorbed between the two.", "The transition across r²SCAN+rVV10's least direct gap, at M, is forbidden or nearly so: its Kane energy 2|p|²/m is under 0.01 eV. The first transition at that point whose mean Kane energy is 1 eV or more lies 2.27 eV higher.", "Direct absorption that is under 1 per μm, but can still matter in a thick piece, begins at the least direct gap of 2.79 eV.", "Some polarisation reaches 1 per μm at 4.43 eV, and at 5.23 eV all of them do, a spread of 0.80 eV. By axis, it is first reached at 4.43 eV across c and 5.23 eV along c.", "Up to 10 eV, the mean ε₂, smoothed, has peaks of 2.6 at 5.0 eV and 4.2 at 6.2 eV.", "Sunlight (AM1.5G) offers 3.6 mA/cm² above the band gap of 2.75 eV, of which a film 500 nm thick on a mirror, with no reflection at its front, absorbs 0.2. With only the radiative loss of a perfect absorber with that gap, a film's efficiency would be 0.4%.", "Spin–orbit coupling, which is left out, narrows the least direct gap by 0.26 eV, and may move the onsets by as much. The Abbe number would be lower, with the edge so near to blue light."]}, "run_times": {"this_property": ["HSE06 single point with band energies (7 atoms, 54 k-points, bands at 4 k-points): 17 s on 16 vCPUs (AMD EPYC).", "r²SCAN+rVV10 single point with independent-particle optics, 2 runs (7 atoms, 72 k-points): 11 s (1 k-point for the optics, 20 empty bands) and 70 s (45 empty bands) on 4 vCPUs (AMD EPYC).", "Together these used 9.9 vCPU-minutes."]}}